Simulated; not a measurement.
{"formula": "Ta5Ge3B", "space_group": "P6_3/mcm", "property": "plasma frequency and Fermi velocity", "method": {"name": "r²SCAN", "program": "The DFT code and BoltzTraP2 26.3.1", "known_error": "In our tests on 28 metals, its plasma frequencies missed the measured ones by 13% in the median and were mostly too high, most of all in the magnets Fe and FeSn, at 1.7 and 2.6 times the measured."}, "notes": ["BoltzTraP2 interpolated the bands from 2850 irreducible k-points. The sums over the Fermi surface are at 300 K, without spin–orbit coupling. The plasma frequency is Drude's, unscreened. All electrons are taken to have one mean free path λ, which isn't calculated. Correlations that make electrons heavier are left out."], "values": {"plasma_frequency_eV": 3.7, "rms_fermi_velocity_1e5_m_per_s": 4.3, "resistivity_times_mean_free_path_1e-16_ohm_m2": 16.5, "lowest_plasma_frequency_eV": 3.4, "highest_plasma_frequency_eV": 4.22, "resistivity_times_mean_free_path_along_best_axis_1e-16_ohm_m2": 12.9, "resistivity_times_mean_free_path_along_worst_axis_1e-16_ohm_m2": 19.1}, "structure": {"cell": {"a": 7.687, "c": 5.326}, "sites": [["Ta", "4d", "1/3", "2/3", 0], ["Ta", "6g", 0.244, 0, 0.25], ["Ge", "6g", 0.5984, 0, 0.25], ["B", "2b", 0, 0, 0]], "relaxed_in": "r²SCAN", "starting_structure": "a calculated one from the Materials Project"}, "ground_state": {"method": "r²SCAN", "program": "dft", "energy_above_hull_meV_per_atom": 12, "magnetic_order": "none"}, "notes_on_the_results": {"notes": ["The plasma frequency is 3.40 eV in the ab plane and 4.22 along c, with a root mean square of 3.70.", "The resistivity times λ is 19.1 × 10⁻¹⁶ Ω m² in the ab plane and 12.9 along c, with a harmonic mean of 16.5."]}, "run_times": {"this_property": ["r²SCAN single point with band energies, 13 runs (18 atoms, 200 k-points): from 10 s (bands at 35 k-points) to 72 s (bands at 1,098 k-points) on 16 vCPUs (AMD EPYC), summing to 7.2 min.", "BoltzTraP2, band interpolation and Boltzmann transport, 6 runs (18 atoms): from 3 s (7 bands, 35 irreducible k-points) to 67 s (9 bands, 2,850 irreducible k-points) on 4 vCPUs (AMD EPYC), summing to 91 s.", "Together these used 2.0 vCPU-hours."]}}